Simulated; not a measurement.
{"formula": "Ni2Sc2O7", "space_group": "Fd-3m", "property": "effective masses", "method": {"name": "r²SCAN+U without spin–orbit coupling or phonons, as the bare bands' conductivity masses, averaged over each edge's carriers at 300 K", "program": "The DFT code and BoltzTraP2 26.3.1", "known_error": "We have no test on the edges of a gap that may lie between d levels, whose masses depend strongly on the functional and the U."}, "notes": ["The distance to the next band is the least at one k-point, among the states within 0.1 eV of the edge.", "The remaining notes are on the crystal's structure and ground state.", "In a compound of low-spin Fe, Co or Ni without moments, the gap in r²SCAN+U can be too wide as well as too narrow."], "caution": "Some of these results are doubtful; see the notes after them.", "structure": {"origin_choice": 2, "cell": {"a": 9.452}, "sites": [["Ni", "16c", 0, 0, 0], ["Sc", "16d", 0.5, 0.5, 0.5], ["O", "8b", 0.375, 0.375, 0.375], ["O", "48f", 0.3351, 0.125, 0.125]], "relaxed_in": "r²SCAN+U (U = 2.4 eV on Ni)", "starting_structure": "a guess, made by putting other elements into another crystal's structure, and relaxing or resizing it with learned potentials"}, "values": {"electron_mass_mₑ": 0.98, "electron_density_of_states_mass_mₑ": 1.6, "effective_density_of_conduction_states_at_300_K_per_cm3": 5.2e+19, "conduction_bottom_at": "Γ", "distance_to_the_next_conduction_band_eV": 0.0, "hole_mass_mₑ": 1.5, "hole_density_of_states_mass_mₑ": 4.6, "effective_density_of_valence_states_at_300_K_per_cm3": 2.5e+20, "valence_top_at": "X", "distance_to_the_next_valence_band_eV": 0.0}, "ground_state": {"method": "r²SCAN+U", "program": "dft", "energy_above_hull_meV_per_atom": 43, "magnetic_order": "none"}, "notes_on_the_results": {"notes": ["Two bands meet at the conduction bottom.", "Two bands meet at the valence top.", "HSE06 puts the valence top at Γ, so the holes' masses may differ from these.", "The gap of these bands, 1.01 eV, is well under HSE06's with spin–orbit coupling, 2.00, but HSE06 can overstate the gaps of such compounds, so either may be the nearer."]}, "run_times": {"this_property": ["r²SCAN+U single point with band energies, 2 runs (22 atoms, 6×6×6 k-mesh): 13 s (bands at 16 k-points) and 30 s (bands at 22 k-points) on 4 vCPUs.", "r²SCAN+U single point with band energies, 4 runs (22 atoms, 6×6×6 k-mesh): from 7 s (bands at 91 k-points) to 26 s (bands at 97 k-points) on 16 vCPUs, summing to 67 s.", "BoltzTraP2, band interpolation and Boltzmann transport (22 atoms, 5 bands, 190 irreducible k-points): 7 s on 4 vCPUs (Intel Xeon).", "Together these used 21 vCPU-minutes."]}}